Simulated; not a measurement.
{"material": "amorphous Zn₀.₇Ti₀.₃O₁.₁₁N₀.₁₂ on monolayer MoTe₂", "family": "amorphous insulators on monolayer channels", "design": {"channel": "MoTe2", "host": "Zn", "guest": "Ti", "share": 0.3, "nitrogen": 0.1}, "what": "one periodic stack of amorphous Zn₀.₇Ti₀.₃O₁.₁₁N₀.₁₂ and monolayer MoTe₂, with two interfaces", "formula": "Mo12Ti23Zn54H8N10O89Te24", "method": "A stack is periodic, with one perfect trigonal prismatic sheet of 12 formula units between the two faces of a film of the insulator. The film was melted and quenched alone by the learned potential PET-MAD, with every mass set to 25 u, and four hydrogens on each face, which extra anions balance (two H₂O in an oxide). Restraints kept it within 21 Å, the anions apart, and each hydrogen on an anion near its face. That potential, with D3's dispersion, laid the sheet on the film and set the stack's height. Then r²SCAN+rVV10 relaxed its atoms for up to about eight steps at Γ, and r²SCAN at one other k-point lined up the sheet and the film's middle by the potentials at their atoms. The insulator's edges are medians over 6 cells of the glass alone, which PET-MAD quenched and r²SCAN relaxed. They are from PBE0 with 1/ε∞ of exact exchange, in one snapshot of PET-MAD's zero-point and 300 K vibrations. The sheet is cut from the 2H crystal, as r²SCAN+rVV10 relaxes that. Its edges are the free sheet's in HSE06, each moved as spin–orbit coupling moves r²SCAN's. The code is our DFT code, but for the crystal, the spin–orbit shifts and the glass's ε∞, which are VASP's.", "check_against_measurements": {"summary": "This method failed its check, against 20 barriers for holes by photoemission on MoS₂ and WS₂ of one or more layers. A change of insulator was 1.31 eV off (root mean square), where 0.5 was allowed and predicting no change gives 1.28. The values were 1.0 eV off, and the worst, one each of TiO₂ and ZnO, 2.5 eV. Three changes of channel on silica were 0.95 eV off, against 0.57. Six conduction edges by internal photoemission were from 0.4 eV too low to 1.4 eV too high. These figures are from before hydrogen was tethered to the anions in the melt. The channel's gap, which the barrier for electrons subtracts, is unchecked, as are the density, the permittivity and the bonds.", "properties": {}}, "caveats": ["The barriers rest on the dipoles of the film's faces, which the potential and the assumed amount of hydrogen set, and the standard errors leave that out. The potential feels no long-range field, and nothing keeps a film unpolarised. So a stack's barriers are for the film's middle, between faces whose own can differ by 2 eV. An insulator that is grown on a sheet may meet it quite differently, and its screening of the sheet's gap isn't included.", "A stack has a gap if r²SCAN gives it over 0.3 eV at its one k-point. The others are averaged in, and the mean is unsound if they are the majority.", "By our own rule, a cell is partly crystallised if its cations' strongest Bragg peak is over half a perfect crystal's. Glassy ones have 0.15 to 0.4 of it, and some lie between.", "The hybrid's gaps of these glasses can miss those of real films by about 2 eV either way. Silica's is 9.9 eV against a measured 8.9 (Afanas'ev and Stesmans, 2000).", "The quick quench leaves defects in some films, such as molecules of water, or silicon with under four anions."], "this_stack": {"electron_barrier_ev": 1.022, "hole_barrier_ev": 1.551, "r2scan_gap_at_one_k_point_ev": 1.454}, "mean_of_all_stacks": {"electron_barrier_ev": 0.998, "hole_barrier_ev": 1.577, "percent_with_a_gap": 100.0}, "partly_crystallised": false, "strongest_bragg_peak_of_the_cations": 0.214, "closest_pair_across_without_hydrogen": {"atoms": "Te–Zn", "angstrom": 2.71}, "hydrogens_on_no_anion": 0, "oxygens_with_two_or_more_hydrogens": 0, "quench_ps": 15.9, "structure_from_learned_potential": {"lattice_angstrom": [[12.271, 0.0, 0.0], [-6.135, 10.627, 0.0], [0.0, 0.0, 26.334]], "sites_fractional": [["Mo", 0.1744, 0.6671, 0.0711], ["Te", 0.838, 0.3329, 0.0021], ["Te", 0.8431, 0.3334, 0.1392], ["Mo", 0.3395, 0.9983, 0.0722], ["Te", 0.0069, 0.6672, 0.0035], ["Te", 0.0087, 0.668, 0.1397], ["Mo", 0.1771, 0.1674, 0.0686], ["Te", 0.842, 0.8334, 0.0012], ["Te", 0.8414, 0.8368, 0.1387], ["Mo", 0.3424, 0.4993, 0.0695], ["Te", 0.0082, 0.1677, 0.0008], ["Te", 0.0101, 0.1689, 0.1346], ["Mo", 0.5071, 0.8325, 0.0704], ["Te", 0.176, 0.5019, 0.0018], ["Te", 0.1754, 0.4993, 0.1377], ["Mo", 0.5048, 0.3308, 0.0709], ["Te", 0.1758, 0.9981, 0.002], ["Te", 0.1733, 0.0018, 0.1392], ["Mo", 0.6758, 0.6704, 0.0704], ["Te", 0.3436, 0.3336, 0.0007], ["Te", 0.3392, 0.3325, 0.1385], ["Mo", 0.8403, 0.9998, 0.0688], ["Te", 0.5092, 0.6668, 0.0016], ["Te", 0.507, 0.6654, 0.1382], ["Mo", 0.6744, 0.1668, 0.0712], ["Te", 0.3397, 0.8338, 0.0027], ["Te", 0.3414, 0.8318, 0.1394], ["Mo", 0.8437, 0.5004, 0.0713], ["Te", 0.5045, 0.1623, 0.0045], ["Te", 0.5077, 0.1663, 0.1397], ["Mo", 0.0076, 0.8348, 0.071], ["Te", 0.6751, 0.5004, 0.0035], ["Te", 0.6743, 0.5003, 0.1361], ["Mo", 0.0077, 0.3356, 0.0689], ["Te", 0.672, 0.9999, 0.0016], ["Te", 0.6749, 0.9994, 0.1384], ["O", 0.273, 0.3984, 0.743], ["Zn", 0.5658, 0.7399, 0.8466], ["Zn", 0.6857, 0.0686, 0.5424], ["Zn", 0.115, 0.9007, 0.5506], ["N", 0.9643, 0.7614, 0.8208], ["Zn", 0.8023, 0.4191, 0.4429], ["Zn", 0.0975, 0.0761, 0.4291], ["O", 0.2167, 0.2393, 0.4019], ["O", 0.5366, 0.4122, 0.7245], ["O", 0.9451, 0.5936, 0.4435], ["O", 0.1745, 0.4416, 0.4348], ["O", 0.139, 0.6483, 0.8939], ["Zn", 0.3597, 0.0891, 0.6155], ["Ti", 0.7091, 0.3718, 0.8591], ["O", 0.9978, 0.2265, 0.5711], ["Zn", 0.8846, 0.1949, 0.3069], ["O", 0.0981, 0.163, 0.666], ["Zn", 0.2408, 0.3468, 0.4589], ["O", 0.5892, 0.6342, 0.3481], ["Zn", 0.5859, 0.314, 0.6823], ["Zn", 0.3965, 0.7925, 0.4482], ["O", 0.7401, 0.9406, 0.5368], ["O", 0.823, 0.7636, 0.4646], ["O", 0.6272, 0.1197, 0.4894], ["O", 0.7031, 0.6999, 0.5593], ["Zn", 0.9018, 0.4159, 0.717], ["Ti", 0.4649, 0.3797, 0.5918], ["O", 0.4546, 0.2405, 0.5575], ["O", 0.9457, 0.8831, 0.5485], ["Zn", 0.9217, 0.3182, 0.529], ["Zn", 0.319, 0.0373, 0.7352], ["Zn", 0.9352, 0.885, 0.8602], ["O", 0.4422, 0.9995, 0.7798], ["O", 0.0485, 0.4635, 0.2531], ["Ti", 0.5807, 0.7022, 0.4163], ["Zn", 0.6034, 0.1349, 0.8005], ["Ti", 0.6385, 0.9194, 0.7331], ["O", 0.1429, 0.7841, 0.5148], ["O", 0.8758, 0.3092, 0.4557], ["Ti", 0.8244, 0.9785, 0.3747], ["Zn", 0.7182, 0.1531, 0.4275], ["Ti", 0.4402, 0.2127, 0.8721], ["Ti", 0.543, 0.6797, 0.551], ["O", 0.3705, 0.9283, 0.4335], ["O", 0.0845, 0.8133, 0.3918], ["O", 0.6962, 0.095, 0.7483], ["O", 0.6187, 0.4349, 0.6198], ["O", 0.8792, 0.489, 0.8854], ["Zn", 0.474, 0.7355, 0.6668], ["Ti", 0.8487, 0.9043, 0.5029], ["Ti", 0.0405, 0.2616, 0.6398], ["O", 0.8146, 0.6625, 0.3544], ["O", 0.7133, 0.4132, 0.3801], ["Zn", 0.5804, 0.2446, 0.5043], ["N", 0.4393, 0.1435, 0.6812], ["Zn", 0.6553, 0.2663, 0.3297], ["Zn", 0.3117, 0.4494, 0.6638], ["O", 0.2113, 0.7107, 0.6166], ["N", 0.506, 0.5657, 0.819], ["O", 0.74, 0.2538, 0.8394], ["Zn", 0.1689, 0.1653, 0.8271], ["O", 0.583, 0.1414, 0.3825], ["O", 0.5091, 0.7084, 0.2594], ["O", 0.8101, 0.2966, 0.2972], ["Zn", 0.448, 0.5478, 0.295], ["O", 0.9842, 0.4658, 0.3627], ["O", 0.706, 0.8696, 0.4174], ["Zn", 0.0784, 0.1362, 0.5453], ["O", 0.5376, 0.2729, 0.8148], ["Zn", 0.0722, 0.0019, 0.6372], ["O", 0.0384, 0.8119, 0.6247], ["O", 0.4269, 0.1818, 0.4615], ["O", 0.0187, 0.8702, 0.2881], ["O", 0.3126, 0.0632, 0.3573], ["O", 0.7847, 0.6829, 0.6597], ["Ti", 0.7809, 0.681, 0.813], ["Zn", 0.7691, 0.2227, 0.6409], ["O", 0.007, 0.9209, 0.7191], ["Ti", 0.1177, 0.7427, 0.6616], ["N", 0.1569, 0.4374, 0.6445], ["O", 0.8694, 0.6172, 0.5638], ["O", 0.7964, 0.3067, 0.5763], ["N", 0.4507, 0.7837, 0.8819], ["O", 0.1964, 0.6638, 0.4097], ["Zn", 0.2956, 0.8063, 0.5526], ["Zn", 0.3557, 0.2816, 0.7189], ["O", 0.2741, 0.7687, 0.8123], ["Zn", 0.4045, 0.9089, 0.857], ["O", 0.8244, 0.5202, 0.2649], ["O", 0.973, 0.9719, 0.379], ["Ti", 0.2047, 0.3004, 0.3404], ["O", 0.3937, 0.053, 0.8797], ["O", 0.2472, 0.1369, 0.7623], ["Zn", 0.6736, 0.5151, 0.2371], ["Zn", 0.5423, 0.0744, 0.7037], ["Ti", 0.3421, 0.8181, 0.7497], ["Ti", 0.8582, 0.7435, 0.5999], ["Zn", 0.2825, 0.6445, 0.8596], ["N", 0.9379, 0.1159, 0.2547], ["O", 0.2514, 0.2288, 0.2907], ["O", 0.5126, 0.7776, 0.5938], ["N", 0.487, 0.8944, 0.6935], ["O", 0.5306, 0.2384, 0.2789], ["O", 0.2539, 0.2679, 0.5151], ["O", 0.4808, 0.3768, 0.3537], ["O", 0.3206, 0.2664, 0.8675], ["O", 0.2194, 0.4634, 0.8439], ["N", 0.1989, 0.0691, 0.5784], ["O", 0.5005, 0.4471, 0.2546], ["Zn", 0.0765, 0.101, 0.7364], ["Ti", 0.8312, 0.8502, 0.7041], ["Zn", 0.0132, 0.6621, 0.8589], ["O", 0.1853, 0.0183, 0.4721], ["O", 0.7305, 0.5119, 0.8207], ["O", 0.4416, 0.7083, 0.3967], ["O", 0.5465, 0.8128, 0.7804], ["O", 0.7027, 0.4264, 0.5016], ["O", 0.3135, 0.6574, 0.7293], ["Ti", 0.1396, 0.3739, 0.7843], ["Zn", 0.364, 0.4391, 0.8541], ["Zn", 0.4925, 0.9346, 0.6207], ["O", 0.2893, 0.4741, 0.3277], ["Zn", 0.7536, 0.4352, 0.5769], ["O", 0.6786, 0.0513, 0.6146], ["O", 0.3938, 0.972, 0.5777], ["Zn", 0.1532, 0.9428, 0.3367], ["N", 0.045, 0.1994, 0.7888], ["O", 0.8211, 0.1242, 0.3785], ["Ti", 0.4244, 0.0843, 0.4065], ["O", 0.451, 0.5106, 0.5639], ["O", 0.0379, 0.4309, 0.7582], ["Zn", 0.142, 0.5368, 0.5939], ["Zn", 0.9187, 0.7902, 0.406], ["Zn", 0.7337, 0.9245, 0.6129], ["O", 0.8206, 0.9683, 0.7448], ["O", 0.4727, 0.5853, 0.6846], ["N", 0.2094, 0.8467, 0.7195], ["O", 0.9726, 0.0595, 0.4809], ["O", 0.5871, 0.3181, 0.9086], ["O", 0.67, 0.832, 0.6791], ["Ti", 0.931, 0.4654, 0.2952], ["Zn", 0.0699, 0.8281, 0.7615], ["O", 0.0481, 0.2736, 0.3423], ["O", 0.7431, 0.3239, 0.6907], ["Zn", 0.6723, 0.7527, 0.2885], ["Zn", 0.7257, 0.5973, 0.4979], ["Zn", 0.9914, 0.6216, 0.5163], ["Ti", 0.8943, 0.6926, 0.2942], ["Zn", 0.9977, 0.3358, 0.4033], ["Zn", 0.2733, 0.571, 0.3803], ["O", 0.7794, 0.9188, 0.3114], ["O", 0.3586, 0.3248, 0.6438], ["Ti", 0.4319, 0.2974, 0.2927], ["O", 0.543, 0.7005, 0.4836], ["Ti", 0.6361, 0.508, 0.3757], ["Zn", 0.9522, 0.9756, 0.278], ["O", 0.6073, 0.5552, 0.4358], ["Ti", 0.2992, 0.1473, 0.5153], ["O", 0.0208, 0.6522, 0.3145], ["Zn", 0.1836, 0.5669, 0.4817], ["O", 0.9114, 0.233, 0.6816], ["Ti", 0.0463, 0.6356, 0.387], ["Zn", 0.5535, 0.4456, 0.7948], ["O", 0.7478, 0.7086, 0.7502], ["Zn", 0.6228, 0.57, 0.6868], ["O", 0.7534, 0.7809, 0.8577], ["Zn", 0.8824, 0.1545, 0.753], ["O", 0.0517, 0.502, 0.5321], ["O", 0.7719, 0.6982, 0.2521], ["O", 0.0642, 0.0399, 0.8802], ["Zn", 0.425, 0.587, 0.7582], ["O", 0.331, 0.7019, 0.51], ["Zn", 0.1535, 0.5384, 0.7021], ["O", 0.0189, 0.5874, 0.6875], ["Zn", 0.1961, 0.87, 0.4503], ["O", 0.8826, 0.9136, 0.6351], ["H", 0.1222, 0.4665, 0.2678], ["H", 0.4783, 0.7588, 0.2749], ["H", 0.872, 0.0812, 0.2266], ["H", 0.0173, 0.1842, 0.238], ["H", 0.1052, 0.5927, 0.9226], ["H", 0.0384, 0.0834, 0.9035], ["H", 0.463, 0.7874, 0.9201], ["H", 0.9226, 0.4437, 0.8931]]}, "structure_after_r2scan": {"lattice_angstrom": [[12.271, 0.0, 0.0], [-6.135, 10.627, 0.0], [0.0, 0.0, 26.334]], "sites_fractional": [["Mo", 0.2035, 0.6688, 0.0751], ["Te", 0.8697, 0.3355, 0.0058], ["Te", 0.871, 0.3332, 0.1433], ["Mo", 0.3708, 0.9994, 0.0754], ["Te", 0.0363, 0.6682, 0.0069], ["Te", 0.037, 0.6688, 0.144], ["Mo", 0.2053, 0.1686, 0.0725], ["Te", 0.8719, 0.8349, 0.0044], ["Te", 0.8706, 0.8373, 0.143], ["Mo", 0.3725, 0.4997, 0.0729], ["Te", 0.0375, 0.1687, 0.0048], ["Te", 0.0392, 0.1689, 0.1398], ["Mo", 0.5338, 0.8315, 0.074], ["Te", 0.2049, 0.5034, 0.0058], ["Te", 0.206, 0.5004, 0.1417], ["Mo", 0.5317, 0.3288, 0.0737], ["Te", 0.2045, 0.999, 0.006], ["Te", 0.2031, 0.0022, 0.1425], ["Mo", 0.7047, 0.6726, 0.0738], ["Te", 0.3712, 0.3334, 0.0039], ["Te", 0.3677, 0.3321, 0.1422], ["Mo", 0.8711, 0.0004, 0.0728], ["Te", 0.5378, 0.6682, 0.0047], ["Te", 0.5363, 0.6662, 0.1422], ["Mo", 0.7037, 0.1692, 0.0742], ["Te", 0.3678, 0.8342, 0.0065], ["Te", 0.3702, 0.833, 0.1439], ["Mo", 0.8723, 0.5009, 0.0754], ["Te", 0.535, 0.1633, 0.0062], ["Te", 0.537, 0.167, 0.1435], ["Mo", 0.035, 0.834, 0.0747], ["Te", 0.7028, 0.5007, 0.0076], ["Te", 0.6993, 0.4996, 0.1395], ["Mo", 0.0367, 0.3355, 0.0734], ["Te", 0.7016, 0.0003, 0.0058], ["Te", 0.7032, 0.9999, 0.1411], ["O", 0.2632, 0.3995, 0.7398], ["Zn", 0.5589, 0.7252, 0.8484], ["Zn", 0.613, 0.0248, 0.5413], ["Zn", 0.0986, 0.9096, 0.5406], ["N", 0.9596, 0.752, 0.8189], ["Zn", 0.8106, 0.4298, 0.4412], ["Zn", 0.0933, 0.0818, 0.425], ["O", 0.2195, 0.2489, 0.404], ["O", 0.5328, 0.4092, 0.7238], ["O", 0.9551, 0.6031, 0.4402], ["O", 0.1842, 0.4576, 0.4353], ["O", 0.1107, 0.6008, 0.8883], ["Zn", 0.3742, 0.0864, 0.6113], ["Ti", 0.6929, 0.3674, 0.8621], ["O", 0.9715, 0.2226, 0.5681], ["Zn", 0.8696, 0.1855, 0.3124], ["O", 0.0968, 0.165, 0.6588], ["Zn", 0.2321, 0.3493, 0.4619], ["O", 0.5738, 0.6153, 0.3495], ["Zn", 0.581, 0.3107, 0.6818], ["Zn", 0.3907, 0.8072, 0.4359], ["O", 0.6912, 0.9081, 0.5336], ["O", 0.8546, 0.7715, 0.4678], ["O", 0.6396, 0.1478, 0.4945], ["O", 0.7175, 0.7248, 0.5497], ["Zn", 0.8931, 0.4223, 0.7138], ["Ti", 0.4742, 0.398, 0.5947], ["O", 0.4499, 0.27, 0.551], ["O", 0.9529, 0.939, 0.5434], ["Zn", 0.9075, 0.327, 0.5283], ["Zn", 0.32, 0.0431, 0.7282], ["Zn", 0.9242, 0.8709, 0.8602], ["O", 0.4373, 0.9967, 0.7786], ["O", 0.0475, 0.4643, 0.2511], ["Ti", 0.57, 0.6916, 0.4162], ["Zn", 0.5938, 0.1268, 0.8067], ["Ti", 0.6337, 0.9107, 0.7358], ["O", 0.1459, 0.7977, 0.5121], ["O", 0.8793, 0.3163, 0.4545], ["Ti", 0.8221, 0.9793, 0.3878], ["Zn", 0.7159, 0.1612, 0.4312], ["Ti", 0.4261, 0.2053, 0.8719], ["Ti", 0.5485, 0.7041, 0.5471], ["O", 0.3687, 0.9475, 0.4254], ["O", 0.0932, 0.8248, 0.3873], ["O", 0.6914, 0.0847, 0.7556], ["O", 0.6248, 0.4364, 0.6222], ["O", 0.8501, 0.4984, 0.8932], ["Zn", 0.4788, 0.7357, 0.6653], ["Ti", 0.8171, 0.8862, 0.4978], ["Ti", 0.0313, 0.2605, 0.6352], ["O", 0.8126, 0.6689, 0.3541], ["O", 0.7286, 0.4245, 0.3771], ["Zn", 0.5723, 0.2591, 0.5015], ["N", 0.4509, 0.1345, 0.6762], ["Zn", 0.6587, 0.273, 0.3291], ["Zn", 0.3053, 0.4571, 0.6607], ["O", 0.2031, 0.7196, 0.6126], ["N", 0.4919, 0.5528, 0.819], ["O", 0.7226, 0.2454, 0.8488], ["Zn", 0.1556, 0.1575, 0.8234], ["O", 0.5837, 0.1607, 0.3864], ["O", 0.4979, 0.7028, 0.2639], ["O", 0.8131, 0.301, 0.2997], ["Zn", 0.4379, 0.5344, 0.2924], ["O", 0.9984, 0.4764, 0.3607], ["O", 0.7065, 0.8505, 0.4298], ["Zn", 0.0166, 0.1244, 0.5275], ["O", 0.5265, 0.2674, 0.8156], ["Zn", 0.0814, 0.0162, 0.6265], ["O", 0.0332, 0.8232, 0.6199], ["O", 0.4143, 0.1839, 0.4617], ["O", 0.0123, 0.8675, 0.2866], ["O", 0.3174, 0.0881, 0.3482], ["O", 0.7746, 0.685, 0.6529], ["Ti", 0.7782, 0.6699, 0.8095], ["Zn", 0.7666, 0.2247, 0.6386], ["O", 0.0, 0.9174, 0.7185], ["Ti", 0.1087, 0.7493, 0.6576], ["N", 0.1461, 0.4388, 0.6425], ["O", 0.8732, 0.6363, 0.5595], ["O", 0.8389, 0.3553, 0.5884], ["N", 0.4411, 0.773, 0.8798], ["O", 0.2077, 0.6792, 0.4038], ["Zn", 0.2973, 0.8184, 0.5502], ["Zn", 0.3484, 0.2962, 0.719], ["O", 0.2625, 0.7709, 0.813], ["Zn", 0.3974, 0.9024, 0.8578], ["O", 0.8198, 0.5184, 0.2656], ["O", 0.9787, 0.9792, 0.3728], ["Ti", 0.1938, 0.3, 0.3417], ["O", 0.3926, 0.0487, 0.8801], ["O", 0.2458, 0.1396, 0.7566], ["Zn", 0.6601, 0.5, 0.2409], ["Zn", 0.5567, 0.0795, 0.7085], ["Ti", 0.3307, 0.8189, 0.7494], ["Ti", 0.8561, 0.7603, 0.598], ["Zn", 0.2726, 0.6387, 0.8558], ["N", 0.9127, 0.0977, 0.2609], ["O", 0.2408, 0.2285, 0.2938], ["O", 0.487, 0.7692, 0.5929], ["N", 0.4837, 0.8877, 0.6973], ["O", 0.5265, 0.229, 0.2804], ["O", 0.201, 0.2433, 0.5167], ["O", 0.485, 0.3578, 0.3617], ["O", 0.3021, 0.2529, 0.8663], ["O", 0.2068, 0.4546, 0.8405], ["N", 0.2235, 0.0612, 0.5776], ["O", 0.4894, 0.4254, 0.2628], ["Zn", 0.076, 0.1013, 0.7294], ["Ti", 0.8285, 0.8496, 0.7034], ["Zn", 0.0018, 0.6474, 0.8577], ["O", 0.1703, 0.0228, 0.4717], ["O", 0.7236, 0.5013, 0.8159], ["O", 0.4498, 0.7233, 0.3903], ["O", 0.5464, 0.7942, 0.7802], ["O", 0.7143, 0.4315, 0.5021], ["O", 0.3018, 0.657, 0.7322], ["Ti", 0.1285, 0.3712, 0.7804], ["Zn", 0.3486, 0.4261, 0.8525], ["Zn", 0.4871, 0.935, 0.6283], ["O", 0.2802, 0.4716, 0.3271], ["Zn", 0.7643, 0.4545, 0.5787], ["O", 0.6749, 0.0553, 0.6123], ["O", 0.4323, 0.982, 0.5696], ["Zn", 0.1555, 0.9526, 0.3322], ["N", 0.0404, 0.1954, 0.7832], ["O", 0.7898, 0.1055, 0.3802], ["Ti", 0.4226, 0.106, 0.403], ["O", 0.477, 0.5386, 0.5697], ["O", 0.0273, 0.4297, 0.7543], ["Zn", 0.1231, 0.5371, 0.5934], ["Zn", 0.9249, 0.7979, 0.4022], ["Zn", 0.7469, 0.9492, 0.6124], ["O", 0.8138, 0.9582, 0.747], ["O", 0.4678, 0.585, 0.6866], ["N", 0.2044, 0.8502, 0.7159], ["O", 0.9211, 0.0425, 0.4615], ["O", 0.5663, 0.3177, 0.9093], ["O", 0.6723, 0.8399, 0.6764], ["Ti", 0.9332, 0.4695, 0.2947], ["Zn", 0.0668, 0.8268, 0.7606], ["O", 0.0322, 0.2611, 0.349], ["O", 0.7322, 0.3066, 0.6956], ["Zn", 0.6616, 0.7479, 0.2931], ["Zn", 0.7392, 0.6024, 0.497], ["Zn", 0.9959, 0.6334, 0.5137], ["Ti", 0.8861, 0.6928, 0.2924], ["Zn", 0.0072, 0.3526, 0.4049], ["Zn", 0.2799, 0.5799, 0.3778], ["O", 0.7654, 0.9001, 0.3276], ["O", 0.3574, 0.3336, 0.6433], ["Ti", 0.4192, 0.2716, 0.3028], ["O", 0.5078, 0.6622, 0.48], ["Ti", 0.6385, 0.507, 0.3759], ["Zn", 0.9402, 0.9723, 0.2929], ["O", 0.6244, 0.5621, 0.4365], ["Ti", 0.2865, 0.1537, 0.5178], ["O", 0.0165, 0.654, 0.3124], ["Zn", 0.1962, 0.5864, 0.4812], ["O", 0.9033, 0.2157, 0.6789], ["Ti", 0.0538, 0.6462, 0.3829], ["Zn", 0.542, 0.4366, 0.7949], ["O", 0.7464, 0.6996, 0.7456], ["Zn", 0.6199, 0.5714, 0.6892], ["O", 0.7453, 0.7633, 0.8554], ["Zn", 0.8757, 0.1464, 0.7519], ["O", 0.0561, 0.5138, 0.5275], ["O", 0.7532, 0.6865, 0.2543], ["O", 0.0559, 0.027, 0.8762], ["Zn", 0.418, 0.5905, 0.7593], ["O", 0.3421, 0.733, 0.5015], ["Zn", 0.1461, 0.543, 0.7006], ["O", 0.0105, 0.593, 0.6838], ["Zn", 0.1974, 0.8843, 0.4479], ["O", 0.8837, 0.9209, 0.6334], ["H", 0.1276, 0.4808, 0.2646], ["H", 0.4631, 0.7459, 0.2826], ["H", 0.8421, 0.053, 0.2351], ["H", 0.9877, 0.1627, 0.2406], ["H", 0.0687, 0.5113, 0.8945], ["H", 0.0401, 0.0702, 0.9034], ["H", 0.4478, 0.7729, 0.9183], ["H", 0.8815, 0.4664, 0.9196]]}, "definitions": "The barrier for holes is the channel's valence edge less the insulator's, and that for electrons is the insulator's conduction edge less the channel's. By our own rule, the glass's valence edge passes over one filled level for every 20 anions, which in oxides usually puts it 0.2 to 0.7 eV under the highest, and with nitrogen can put it further. Its conduction edge passes over up to as many empty levels that are spread over fewer than ten atoms.", "run_times": ["r²SCAN and HSE06 on the channel in our DFT code, 2 runs (3 to 12 atoms): 17 to 235 s each on 16 vCPUs (AMD EPYC, Intel Xeon).", "melt, quench and vibrations of the glass with PET-MAD, 6 runs (127 atoms): 1,674 to 3,552 s each on 4 vCPUs (AMD EPYC, Intel Xeon).", "r²SCAN relaxation of the glass in our DFT code, 6 runs (127 atoms): 300 to 844 s each on 16 vCPUs (AMD EPYC, Intel Xeon).", "levels of the glass in our DFT code, once with HSE06 and twice with dielectric-dependent PBE0, 6 runs (127 atoms): 489 to 1,199 s each on 16 vCPUs (AMD EPYC, Intel Xeon).", "melt and quench of the film with PET-MAD, 16 runs (184 atoms): 2,825 to 3,711 s each on 4 vCPUs (AMD EPYC).", "relaxation of the sheet on the film with PET-MAD and D3, 16 runs (220 atoms): 609 to 1,200 s each on 4 vCPUs (AMD EPYC).", "r²SCAN+rVV10 relaxation of the stack in our DFT code, 16 runs (220 atoms): 137 to 630 s each on 16 vCPUs (AMD EPYC, Intel Xeon)."]}